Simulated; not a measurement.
{"formula": "Tl2Sn2Si2O7", "space_group": "P-3m1", "property": "Bader charges", "method": {"name": "r²SCAN, with Bader's analysis of the density", "program": "our DFT code", "known_error": "In our tests on over 100 crystals, our DFT code's and VASP's mean charges of an element differed by 0.01 e in the median, and by about 0.3 e at most, in perchlorates, where our DFT code's match a calculation with all the electrons."}, "notes": ["Sites are numbered by element in the order of the structure's list, and are given only where an element's atoms differ by 0.05 e or more.", "A Bader charge is not an oxidation state: in a salt it's usually smaller, and in an alloy it also counts how the atoms share the space.", "Our own script averages the atoms' charges, and gives any maximum of the density on a bond between two like atoms of a non-metal or metalloid to those atoms.", "The values leave out spin–orbit coupling.", "The remaining notes are on the crystal's structure and ground state.", "The gap in r²SCAN is typically 20 to 30% too narrow, by our tests."], "values": {"mean_charges_e": {"Tl": 0.79, "Sn": 1.37, "Si": 3.32, "O": -1.57}, "charges_of_unlike_sites_e": {"O1": -1.73, "O2": -1.54}, "mean_basin_volumes_Å3": {"Tl": 27.1, "Sn": 23.6, "Si": 2.8, "O": 15.7}}, "structure": {"cell": {"a": 5.601, "c": 7.995}, "sites": [["Tl", "2d", "1/3", "2/3", 0.4006], ["Sn", "2d", "1/3", "2/3", 0.8833], ["Si", "2c", 0, 0, 0.2047], ["O", "1a", 0, 0, 0], ["O", "6i", 0.1592, 0.8408, 0.7308]], "relaxed_in": "r²SCAN", "starting_structure": "a calculated one, made by putting other elements into a structure from the Materials Project or the Crystallography Open Database and relaxing it with the learned potential PET-OMat"}, "ground_state": {"method": "r²SCAN", "program": "our DFT code", "energy_above_hull_meV_per_atom": 0, "magnetic_order": "none"}, "run_times": {"this_property": ["Our DFT code, r²SCAN single point with Bader charges (13 atoms, 240 k-points): 25 s on 4 vCPUs (Intel Xeon)."]}}